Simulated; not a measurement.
{"title": "H₂Se(g) → SeH* + H*, at neighbouring atoms of two dimers in one row (bare Si and bare Si) on otherwise H-covered Si(001)-2×1", "sort": "dissociative adsorption", "process": "epitaxy on Si from the vapour, or its doping, pretreatment or contamination", "equation": "H₂Se(g) → SeH* + H*", "surface": "H-covered Si(001)-2×1: rows of dimers, eight to a cell. Each dangling bond bears H, except at the reacting site. The site is neighbouring atoms of two dimers in one row (Si and Si), which are bare. What it costs to uncover a site isn't counted. In the equation, * marks a group on the surface.", "molecules": ["hydrogen selenide"], "series": [{"series": "dissociative adsorption, as the reaction changes (crystal: Si; face: (001)-2×1; cover of the other sites: H; at neighbouring atoms of two dimers in one row (bare Si and bare Si))", "what_changes": "the reaction", "here": "H₂Se(g) → SeH* + H*"}, {"series": "dissociative adsorption, as the cover of the other sites changes (reaction: H₂Se(g) → SeH* + H*; crystal: Si; face: (001)-2×1; at neighbouring atoms of two dimers in one row (bare Si and bare Si))", "what_changes": "the cover of the other sites", "here": "H"}, {"series": "dissociative adsorption, as the site changes (reaction: H₂Se(g) → SeH* + H*; crystal: Si; face: (001)-2×1; cover of the other sites: H)", "what_changes": "the site", "here": "at neighbouring atoms of two dimers in one row (bare Si and bare Si)"}], "method": {"slab": "The slab has 7 atomic layers, and was built at the bulk's r²SCAN+rVV10 lattice constants. Its lowest two layers are held, as is the underside's ending of H. The top's reconstruction and cover were chosen, and weren't tested against others. For this record DFT relaxed all but the 64 held atoms of the slab's 158 (Si₁₁₂H₄₆), in a periodic cell of 15.37 by 15.37 Å at 90° (2.36 nm²) that is 25 Å high.", "dft": "Plane-wave PAW DFT in our DFT code, with a cutoff of 510 eV (around which the plane waves fade out), the single k-point (0.25, 0.25), Gaussian smearing of 0.02 eV and a dipole correction. Each gas is one molecule in a box, at the same cutoff. Structures were converged on r²SCAN+rVV10's own forces, to 0.03 eV/Å unless a doubt says otherwise, by our optimiser, in which a learned potential only chooses the next point. Each energy is then a single point with a search for lower electronic states, magnetic ones included. The values in HSE06-D3(BJ), rev-vdW-DF2, RPBE and ωB97M-V are such single points on r²SCAN+rVV10's structures, and not those methods' own minima or saddles. RPBE has no dispersion term, so can put a state that dispersion binds, as it does a large adsorbed molecule, far too high.", "search": "Paths were searched with the potential PET-MAD (PET-MAD-S 1.6, learned from r²SCAN without spin), with D3(BJ) added. From 2 choices of reacting atoms it relaxed 100 poses with the bonds half made, tried to climb from 7 of them to saddles, and drove the bonds from 10 other starts, and found 13 paths, repeats included. One of the lowest paths was then tried in DFT. A lower path, or another reaction altogether, may exist. Any barrier between the gas and the path's start wasn't searched for in DFT.", "zero_point_terms": "They are harmonic, from the vibrations of 12 atoms at and around the reacting bonds, with all the others held. Each is for r²SCAN+rVV10's own states, and needn't suit a method whose value is between others."}, "known_errors": ["This sort of step missed our check against measurements. Against 3 measured activation energies of hydrides' and HCl's sticking on Si(001) and Ge(001), with zero-point terms added and the lowest of our mechanisms for each, r²SCAN+rVV10 was off by 0.33 eV on average (98% of their mean size), and too low in each. On the same structures the error was 0.26 eV (77%) in HSE06-D3(BJ), 0.21 eV (62%) in rev-vdW-DF2, 0.19 eV (57%) in RPBE. An apparent activation energy of sticking is only a rough measure of the saddle's energy from the gas.", "In 94 random steps of this kind, a second search with two to four times the tries found a path more than 0.1 eV lower, or one with no barrier, in 6, where barriers averaged 1.0 eV. Six slower ones hadn't ended, and neither search can find a mechanism that wasn't among its routes.", "On our structures, mostly of non-metals, VASP's single points repeated 133 of r²SCAN+rVV10's barriers to 0.008 eV on average (1% of their mean size), and 159 reaction energies to 0.012 eV (1%). A finer k-mesh moved such values by under 0.01 eV on average (under 1%), and by 0.17 eV at most.", "Energies are electronic ones, extrapolated to no smearing, with no zero-point, thermal or entropy terms and no spin–orbit coupling. They hold for this slab and coverage, and the slab's size wasn't varied for this case."], "reacting_bonds": {"site_and_mechanism": "SeH goes to a surface Si atom and H to the other", "bonds_to_form": ["Se159–Si15", "H160–Si11"], "bonds_to_break": ["Se159–H160"]}, "outcome": "No barrier was found along this path. DFT followed it downhill to the reacted state. It starts 0.16 eV below the reactants apart, with the gas's nearest atom 3.2 Å from one of the surface's. The gas can also stay whole, as the adsorbed complex, and the barrier from that is unknown.", "values": [{"quantity": "barrier from the path's start to its end", "definition": "No saddle was found, in r²SCAN+rVV10. The other methods didn't test that.", "eV": {"r²SCAN+rVV10": 0.0}}, {"quantity": "adsorption energy", "definition": "The energy of the adsorbed complex less that of the reactants apart. It's negative where the gas binds, before it reacts. Only places near the reacting sites were searched.", "eV": {"r²SCAN+rVV10": -0.66, "HSE06-D3(BJ)": -0.81, "rev-vdW-DF2": -0.83, "RPBE": -0.38, "ωB97M-V": -0.9}, "agreement": "The slab's 4 methods with dispersion agree on the sign, and span 0.24 eV, or 36% of r²SCAN+rVV10's value. RPBE, without dispersion, has the same sign as r²SCAN+rVV10.", "zero_point_term_to_add_eV": {"r²SCAN+rVV10": 0.07}}, {"quantity": "reaction energy", "definition": "The energy of the path's end less that of the reactants apart. It's negative where the step releases energy. The product is the minimum in which this path ends, and may not be the lowest.", "eV": {"r²SCAN+rVV10": -2.97, "HSE06-D3(BJ)": -3.06, "rev-vdW-DF2": -2.92, "RPBE": -2.52, "ωB97M-V": -3.32}, "agreement": "The slab's 4 methods with dispersion agree on the sign, and span 0.40 eV, or 13% of r²SCAN+rVV10's value. RPBE, without dispersion, has the same sign as r²SCAN+rVV10.", "zero_point_term_to_add_eV": {"r²SCAN+rVV10": 0.08}}], "states": {"about": "All of these are r²SCAN+rVV10's, unless a key names another method. An atom's number is its place in the cell, and a bonded neighbour is any atom within about 1.3 times the sum of the covalent radii, which at a saddle can be a mere contact. Energies count from the surface before the step, with any arriving gas far away. Stiff vibrations are the harmonic ones above 1300 cm⁻¹, of the atoms around the reacting bonds alone. Bader's charges are left out where their basins were doubtful, and on a slab with covalent bonds between like atoms, where their signs can mislead. Löwdin's are on another scale, and are too positive by the electrons that their orbitals miss, as their mean shows. Atoms' moments are Hirshfeld's. A slab's gap and edges are those of the whole thin slab at its k-points, surface states and underside included, so they aren't the material's own. Those points omit Γ, so they can overstate even the slab's gap, and serve only to compare states. Where a molecule has no bound empty level, its LUMO is a state of its box. The dipole is the whole cell's, and is positive where its positive end is on top.", "in_order": [{"state": "the surface before the step", "is": "a minimum", "stiff_vibrations_per_cm": [2157, 2160], "bonded_neighbours_Å": {"Si11": "Si27 2.34, Si23 2.34, Si12 2.40", "Si15": "Si31 2.34, Si27 2.34, Si16 2.40"}, "loewdin_charges_e": {"Si11": 0.03, "Si15": 0.02, "mean of all atoms": 0.04}, "moments_muB": {"cell": 0.0, "Si15": -0.57, "Si11": 0.57}, "gap_eV": {"r²SCAN+rVV10": 1.24, "HSE06-D3(BJ)": 1.55}, "band_edges_from_the_vacuum_eV": {"r²SCAN+rVV10": {"highest_filled": -5.13, "lowest_empty": -3.89}, "HSE06-D3(BJ)": {"highest_filled": -5.3, "lowest_empty": -3.74}}, "dipole_e_Å": 0.19}, {"state": "the arriving gas", "is": "a molecule of H₂Se", "lengths_Å": {"Se159–H160": 1.46}, "stiff_vibrations_per_cm": [2427, 2441], "bonded_neighbours_Å": {"Se159": "H161 1.46, H160 1.46", "H160": "Se159 1.46"}, "loewdin_charges_e": {"Se159": -0.11, "H160": 0.12, "mean of all atoms": 0.04}, "homo_lumo_gap_eV": {"r²SCAN+rVV10": 5.63, "HSE06-D3(BJ)": 5.88}}, {"state": "the adsorbed complex", "is": "a minimum off the path, the lowest that was found with the gas whole, which may lie at another site", "energy_eV": -0.66, "lengths_Å": {"Se159–H160": 1.47, "Se159–Si11": 2.52, "Se159–Si27": 3.72}, "stiff_vibrations_per_cm": [2130, 2141, 2301, 2347], "bonded_neighbours_Å": {"Si11": "Si27 2.34, Si23 2.34, Si12 2.40, Se159 2.52", "Si27": "Si11 2.34, Si43 2.34, Si42 2.38, Si15 2.38", "Se159": "H160 1.47, H161 1.48, Si11 2.52", "H160": "Se159 1.47"}, "loewdin_charges_e": {"Si11": 0.15, "Si27": 0.03, "Se159": 0.29, "H160": 0.14, "mean of all atoms": 0.04}, "gap_eV": {"r²SCAN+rVV10": 1.37, "HSE06-D3(BJ)": 1.76}, "dipole_e_Å": 0.57, "other_bonds_since_the_reactants": "Si11–Se159 formed"}, {"state": "the path's start", "is": "no minimum, but the point from which DFT's free relaxation began, as the potential's search placed it", "energy_eV": -0.16, "lengths_Å": {"Se159–Si15": 4.18, "H160–Si11": 3.23, "Se159–H160": 1.47}}, {"state": "the path's end", "is": "a minimum", "energy_eV": -2.97, "lengths_Å": {"Se159–Si15": 2.3, "H160–Si11": 1.49, "Se159–H160": 3.92}, "stiff_vibrations_per_cm": [2154, 2158, 2167, 2373], "bonded_neighbours_Å": {"Si11": "H160 1.49, Si27 2.36, Si23 2.36, Si12 2.41", "Si15": "Se159 2.30, Si27 2.36, Si31 2.36, Si16 2.41", "Se159": "H161 1.47, Si15 2.30", "H160": "Si11 1.49"}, "loewdin_charges_e": {"Si11": 0.15, "Si15": 0.2, "Se159": -0.15, "H160": -0.04, "mean of all atoms": 0.04}, "gap_eV": {"r²SCAN+rVV10": 1.97, "HSE06-D3(BJ)": 2.43}, "dipole_e_Å": 0.12}]}, "structures": {"about": "Positions in Å of the reacting groups and the atoms that hold them, with the vacuum along +z. The slab is periodic in its plane, so two bonded atoms may be printed a cell apart. The minima and saddles are r²SCAN+rVV10's.", "the path's start": "Si11 8.42 7.68 14.95; Si12 10.82 7.68 14.99; Si15 8.42 11.54 14.96; Si16 10.82 11.53 15.00; Si23 7.79 5.76 13.77; Si27 7.76 9.61 13.80; Si31 7.79 13.46 13.77; Se159 8.44 10.01 18.84; H160 8.20 8.88 17.94; H161 7.00 10.12 19.12", "the path's end": "Si11 8.40 7.69 14.99; Si12 10.81 7.69 14.99; Si15 8.41 11.53 14.97; Si16 10.81 11.53 14.98; Si23 7.80 5.77 13.77; Si27 7.79 9.60 13.76; Si31 7.79 13.46 13.76; Se159 7.75 11.53 17.18; H160 7.86 7.69 16.38; H161 6.32 11.51 16.84"}, "run_times": ["relaxations with the learned potential PET-MAD and D3(BJ) (158 atoms): 51 s on 8 vCPUs (AMD EPYC).", "r²SCAN+rVV10 relaxation in our DFT code, with the learned potential PET-MAD choosing the steps, 7 runs (158 to 161 atoms): 43 to 735 s each on 16 vCPUs (AMD EPYC, Intel Xeon).", "r²SCAN+rVV10 single point in our DFT code, with a search for lower electronic states, 9 runs (158 to 161 atoms): 125 to 468 s each on 16 vCPUs (AMD EPYC, Intel Xeon).", "search for the step's paths with the learned potential PET-MAD and D3(BJ) (161 atoms): 2,473 s on 16 vCPUs (AMD EPYC).", "r²SCAN+rVV10 relaxation of a molecule in our DFT code, with the learned potential PET-MAD choosing the steps (3 atoms): 20 s on 8 vCPUs (AMD EPYC).", "r²SCAN+rVV10 single point of a molecule in our DFT code, with a search for lower electronic states (3 atoms): 17 s on 8 vCPUs (AMD EPYC).", "r²SCAN+rVV10 search for saddles and their ends in our DFT code, with the learned potential PET-MAD choosing the steps (161 atoms): 1,060 s on 16 vCPUs (Intel Xeon).", "rev-vdW-DF2 single point of a molecule in our DFT code, with a search for lower electronic states (3 atoms): 12 s on 8 vCPUs (AMD EPYC).", "RPBE single point of a molecule in our DFT code, with a search for lower electronic states (3 atoms): 6 s on 8 vCPUs (AMD EPYC).", "HSE06-D3(BJ) single point of a molecule in our DFT code, with a search for lower electronic states (3 atoms): 12 s on 8 vCPUs (AMD EPYC).", "ωB97M-V single point of a molecule in our DFT code, with a search for lower electronic states (3 atoms): 125 s on 8 vCPUs (Intel Xeon).", "rev-vdW-DF2 single point in our DFT code, with a search for lower electronic states (158 atoms): 177 s on 16 vCPUs (AMD EPYC).", "RPBE single point in our DFT code, with a search for lower electronic states (158 atoms): 117 s on 16 vCPUs (AMD EPYC).", "HSE06-D3(BJ) single point in our DFT code, with a search for lower electronic states (158 atoms): 20 s on one H200.", "ωB97M-V single point in our DFT code, with a search for lower electronic states (158 atoms): 78 s on one H200.", "rev-vdW-DF2 single points on 2 structures in our DFT code, with a search for lower electronic states (161 atoms): 227 s on 16 vCPUs (Intel Xeon).", "RPBE single points on 2 structures in our DFT code, with a search for lower electronic states (161 atoms): 229 s on 16 vCPUs (Intel Xeon).", "HSE06-D3(BJ) single points on 2 structures in our DFT code, with a search for lower electronic states (161 atoms): 1,339 s on 16 vCPUs (AMD EPYC).", "a run of our DFT code that needed more memory (161 atoms): 1,988 s on 16 vCPUs (Intel Xeon).", "ωB97M-V single points on 2 structures in our DFT code, with a search for lower electronic states (161 atoms): 155 s on one H100.", "r²SCAN+rVV10 force constants by finite differences in our DFT code, 3 runs (158 to 161 atoms): 783 to 2,165 s each on 16 vCPUs (AMD EPYC, Intel Xeon 6975P-C).", "r²SCAN+rVV10 force constants by finite differences in our DFT code (3 atoms): 35 s on 8 vCPUs (AMD EPYC)."]}